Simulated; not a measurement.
{"formula": "K2TlVO4", "space_group": "Pmmn", "property": "electric field gradients and quadrupole couplings", "method": {"name": "r²SCAN", "program": "dft", "known_error": "In our tests on 74 crystals, 83 quadrupole couplings of various elements lay typically 10% from the measured ones, and within 25% four times in five, though small ones can be far off."}, "notes": ["The gradients are for atoms at rest. Vzz is the tensor's principal value of largest size. A coupling is the size of eQVzz/h, for the isotope's tabulated quadrupole moment Q (Stone, IAEA, INDC(NDS)-0833, 2021). A site's number counts its element's sites in the structure's order.", "Spin–orbit coupling is left out, which can move the gradients at and beside Tl. In our tests it moved some heavy elements' by next to nothing, and Bi's in Bi₂Se₃ by over half.", "We haven't compared a gradient at Tl with measurement, so the known error doesn't cover it.", "The remaining notes are on the crystal's structure and ground state.", "In a chromate or an alkali metal's vanadate, the gap in r²SCAN can be too wide, as four were by 15 to 23% in our tests.", "With spin–orbit coupling a gap in r²SCAN is usually too narrow, so it needn't be nearer the real one than the gap without."], "structure": {"origin_choice": 2, "cell": {"a": 5.812, "b": 8.42, "c": 6.011}, "sites": [["K", "4e", 0.25, 0.0115, 0.2307], ["Tl", "2a", 0.25, 0.25, 0.7012], ["V", "2b", 0.25, 0.75, 0.8154], ["O", "4e", 0.25, 0.581, 0.6602], ["O", "4f", 0.5105, 0.25, 0.014]], "relaxed_in": "r²SCAN", "starting_structure": "a calculated one from the Alexandria database"}, "values": {"sites": {"K": {"Vzz_1e21_V_per_m2": -1.53, "asymmetry": 0.67, "isotope": "39K", "quadrupole_coupling_size_MHz": 2.23, "highest_NQR_line_MHz": 1.19}, "Tl": {"Vzz_1e21_V_per_m2": -19.6, "asymmetry": 0.24}, "V": {"Vzz_1e21_V_per_m2": -2.49, "asymmetry": 0.59, "Vzz_axis": "along b", "isotope": "51V", "quadrupole_coupling_size_MHz": 3.13, "highest_NQR_line_MHz": 0.647}, "O1": {"Vzz_1e21_V_per_m2": 1.4, "asymmetry": 0.8, "isotope": "17O", "quadrupole_coupling_size_MHz": 0.869, "highest_NQR_line_MHz": 0.238}, "O2": {"Vzz_1e21_V_per_m2": 3.35, "asymmetry": 0.2, "isotope": "17O", "quadrupole_coupling_size_MHz": 2.07, "highest_NQR_line_MHz": 0.617}}}, "ground_state": {"method": "r²SCAN", "program": "dft", "energy_above_hull_meV_per_atom": 0, "magnetic_order": "none"}, "notes_on_the_results": {"notes": ["By Löwdin's projections, V's d orbitals hold 3.35 electrons, and dxy + dx²−y² − (dxz + dyz)/2 − dz² is −0.06, with z along the axis of Vzz. These counts move charge from anions to cations, so they compare only between sites with like neighbours, and to about 0.03 electron. A positive imbalance makes Vzz more positive, but uneven p orbitals, which aren't counted, often outweigh it.", "The remaining notes are on the crystal's structure and ground state.", "The crystal's relaxation began in space group Pmn2_1 with 16 atoms in the primitive cell, and ended within 0.03 Å of the higher symmetry of space group Pmmn."]}, "run_times": {"this_property": ["r²SCAN single point with electric field gradients (16 atoms, 144 k-points): 21 s on 4 vCPUs (Intel Xeon).", "r²SCAN single point (16 atoms, 144 k-points): 23 s on 4 vCPUs (Intel Xeon).", "Together these used 2.9 vCPU-minutes."]}}